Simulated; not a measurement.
{"formula": "Mg2HfPd3", "space_group": "Cmmm", "property": "electric field gradients and quadrupole couplings", "method": {"name": "r²SCAN", "program": "our DFT code", "known_error": "In our tests on 74 crystals, 83 quadrupole couplings of various elements lay typically 10% from the measured ones, and within 25% four times in five, though small ones can be far off."}, "notes": ["The gradients are for atoms at rest. Vzz is the tensor's principal value of largest size. A coupling is the size of eQVzz/h, for the isotope's tabulated quadrupole moment Q (Stone, IAEA, INDC(NDS)-0833, 2021). A site's number counts its element's sites in the structure's order.", "Spin–orbit coupling is left out, which can move the gradients at and beside Hf. In our tests it moved some heavy elements' by next to nothing, and Bi's in Bi₂Se₃ by over half."], "caution": "Some of these results are doubtful; see the notes after them.", "values": {"sites": {"Mg1": {"Vzz_1e21_V_per_m2": -0.42, "asymmetry": 0.62, "Vzz_axis": "along a", "isotope": "25Mg", "quadrupole_coupling_size_MHz": 2.04, "highest_NQR_line_MHz": 0.575}, "Mg2": {"Vzz_1e21_V_per_m2": 0.25, "asymmetry": 0.85, "Vzz_axis": "along c", "isotope": "25Mg", "quadrupole_coupling_size_MHz": 1.18, "highest_NQR_line_MHz": 0.32}, "Mg3": {"Vzz_1e21_V_per_m2": 0.26, "asymmetry": 0.01, "Vzz_axis": "along a", "isotope": "25Mg", "quadrupole_coupling_size_MHz": 1.23, "highest_NQR_line_MHz": 0.369}, "Hf": {"Vzz_1e21_V_per_m2": 2.75, "asymmetry": 0.46, "isotope": "177Hf", "quadrupole_coupling_size_MHz": 224, "highest_NQR_line_MHz": 47.0}, "Pd1": {"Vzz_1e21_V_per_m2": 4.67, "asymmetry": 0.62, "isotope": "105Pd", "quadrupole_coupling_size_MHz": 74.5, "highest_NQR_line_MHz": 21.0}, "Pd2": {"Vzz_1e21_V_per_m2": -2.16, "asymmetry": 0.88, "isotope": "105Pd", "quadrupole_coupling_size_MHz": 34.4, "highest_NQR_line_MHz": 9.28}}}, "structure": {"cell": {"a": 4.604, "b": 13.769, "c": 6.351}, "sites": [["Mg", "2a", 0, 0, 0], ["Mg", "2d", 0, 0, 0.5], ["Mg", "4i", 0, 0.3308, 0], ["Hf", "4j", 0, 0.3391, 0.5], ["Pd", "4l", 0, 0.5, 0.242], ["Pd", "8n", 0, 0.1701, 0.2562]], "relaxed_in": "r²SCAN", "starting_structure": "a guess, made by putting other elements into another crystal's structure, and relaxing or resizing it with learned potentials"}, "ground_state": {"method": "r²SCAN", "program": "our DFT code", "energy_above_hull_meV_per_atom": 0, "magnetic_order": "none"}, "notes_on_the_results": {"notes": ["At Mg1, a coarser mesh of k-points changes the gradient by 7%.", "The gradient at Pd1 and Pd2 is what is left of large parts that cancel. In our repeats of gradients over 0.3 × 10²¹ V/m² that passed our other checks, our DFT code's and VASP's sizes differed by over a quarter at 3 of 36 sites of Pd and 12 of 55 of Pt.", "At Hf, Pd1 and Pd2, a coarser mesh of k-points may change the gradient by up to a quarter, or by 0.04 × 10²¹ V/m² where it is small.", "Where the asymmetry is near 1, Vzz's sign and axis say little.", "The remaining notes are on the crystal's structure and ground state.", "Learned potentials relaxed some other structures of this formula and put them higher, and DFT didn't calculate them, so one may still be lower."]}, "run_times": {"this_property": ["Our DFT code, r²SCAN single point with electric field gradients (12 atoms, 960 k-points): 19 s on 16 vCPUs (Intel Xeon).", "Our DFT code, r²SCAN single point with electric field gradients (12 atoms, 432 k-points): 67 s on 4 vCPUs (Intel Xeon).", "Together these used 9.5 vCPU-minutes."]}}